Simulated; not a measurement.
{"formula": "Sc2HfAl9", "space_group": "P4/mmm", "property": "electric field gradients and quadrupole couplings", "method": {"name": "r²SCAN", "program": "dft", "known_error": "In our tests on 74 crystals, 83 quadrupole couplings of various elements lay typically 10% from the measured ones, and within 25% four times in five, though small ones can be far off."}, "notes": ["The gradients are for atoms at rest. Vzz is the tensor's principal value of largest size. A coupling is the size of eQVzz/h, for the isotope's tabulated quadrupole moment Q (Stone, IAEA, INDC(NDS)-0833, 2021). A site's number counts its element's sites in the structure's order.", "Spin–orbit coupling is left out, which can move the gradients at and beside Hf. In our tests it moved some heavy elements' by next to nothing, and Bi's in Bi₂Se₃ by over half."], "caution": "Some of these results are doubtful; see the notes after them.", "structure": {"cell": {"a": 4.08, "c": 12.206}, "sites": [["Sc", "2g", 0, 0, 0.3325], ["Hf", "1a", 0, 0, 0], ["Al", "1c", 0.5, 0.5, 0], ["Al", "2e", 0, 0.5, 0.5], ["Al", "2h", 0.5, 0.5, 0.3329], ["Al", "4i", 0, 0.5, 0.1666]], "relaxed_in": "r²SCAN", "starting_structure": "a calculated one from the Alexandria database"}, "values": {"sites": {"Sc": {"Vzz_1e21_V_per_m2": 0.35, "asymmetry": 0.0, "isotope": "45Sc", "quadrupole_coupling_size_MHz": 1.85, "highest_NQR_line_MHz": 0.396}, "Hf": {"Vzz_1e21_V_per_m2": -4.12, "asymmetry": 0.0, "isotope": "177Hf", "quadrupole_coupling_size_MHz": 336, "highest_NQR_line_MHz": 71.9}, "Al1": {"Vzz_1e21_V_per_m2": 2.39, "asymmetry": 0.0, "Vzz_axis": "along c", "isotope": "27Al", "quadrupole_coupling_size_MHz": 8.49, "highest_NQR_line_MHz": 2.55}, "Al2": {"Vzz_1e21_V_per_m2": 1.85, "asymmetry": 0.0, "Vzz_axis": "at right angles to c", "isotope": "27Al", "quadrupole_coupling_size_MHz": 6.55, "highest_NQR_line_MHz": 1.97}, "Al3": {"Vzz_1e21_V_per_m2": 1.83, "asymmetry": 0.0, "Vzz_axis": "along c", "isotope": "27Al", "quadrupole_coupling_size_MHz": 6.48, "highest_NQR_line_MHz": 1.94}, "Al4": {"Vzz_1e21_V_per_m2": 2.06, "asymmetry": 0.03, "Vzz_axis": "at right angles to c", "isotope": "27Al", "quadrupole_coupling_size_MHz": 7.28, "highest_NQR_line_MHz": 2.18}}}, "ground_state": {"method": "r²SCAN", "program": "dft", "energy_above_hull_meV_per_atom": 4, "magnetic_order": "none"}, "notes_on_the_results": {"notes": ["By Löwdin's projections, Al1's p orbital along the axis of Vzz holds 0.62 electrons, and the two across it 0.77 each on average; Al2's p orbital along the axis of Vzz holds 0.65 electrons, and the two across it 0.80 each on average; Al4's p orbital along the axis of Vzz holds 0.64 electrons, and the two across it 0.78 each on average. These counts move charge from anions to cations, so they compare only between sites with like neighbours, and to about 0.03 electron. In our tests an imbalance of under 0.2 electron followed the gradient poorly.", "At Sc and Hf, a coarser mesh of k-points may change the gradient by up to a quarter, or by 0.04 × 10²¹ V/m² where it is small."]}, "run_times": {"this_property": ["r²SCAN single point with electric field gradients (12 atoms, 968 k-points): 9 s on 16 vCPUs (AMD EPYC).", "r²SCAN single point with electric field gradients (12 atoms, 432 k-points): 11 s on 4 vCPUs (AMD EPYC).", "r²SCAN single point (12 atoms, 432 k-points): 21 s on 4 vCPUs (AMD EPYC).", "Together these used 4.5 vCPU-minutes."]}}